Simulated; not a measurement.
{"formula": "Ra3VO5", "space_group": "I4/mcm", "property": "magnetic ordering temperature, exchange couplings and magnons", "method": {"name": "r²SCAN+U (U = 1 eV on V) fit to collinear orders' energies, with a classical Monte Carlo", "program": "The DFT code and UppASD 6.0.2", "known_error": "On oxides and fluorides with a U it was mostly too low, and came within a quarter of the measured ordering temperature for 7 of 9 in our first test but only 1 of 11 in a second, where it gave 0.1 to 2 times the measured one, and it was far too high for a ferromagnetic iodide."}, "notes": ["These values belong to the calculated collinear order, which may well not be the real one, and another order would have others.", "The couplings are from the energies of collinear orders, with the relaxed crystal held. 11 runs were made, in cells of up to 36 atoms. The k-meshes have 15 to 27 points.", "The Curie–Weiss temperature is much rougher than an ordering temperature, and can have the wrong sign where couplings compete.", "With the same couplings, quantum spins S would have mean-field and Curie–Weiss temperatures (S + 1)/S times as large as these classical ones.", "With a U the couplings and magnons may still be too strong. Classical spins order too low, which can hide that in the temperature.", "The values leave out spin–orbit coupling.", "The remaining notes are on the crystal's structure and ground state.", "Nearly all the compounds of Ra from which the hull is built are copies of like elements' compounds, so a missing competing phase is likelier than usual.", "r²SCAN+U can choose the wrong magnetic order, or give one to a crystal that really has none.", "A U can give moments to a compound with one d electron that really has none, as it does the metal SrVO₃, and VO₂, whose ions really pair."], "caution": "Some of these results are doubtful; see the notes after them.", "structure": {"cell": {"a": 7.506, "c": 12.083}, "sites": [["Ra", "4a", 0, 0, 0.25], ["Ra", "8h", 0.1811, 0.6811, 0], ["V", "4b", 0, 0.5, 0.25], ["O", "4c", 0, 0, 0], ["O", "16l", 0.1323, 0.6323, 0.3422]], "relaxed_in": "r²SCAN+U (U = 1 eV on V)", "starting_structure": "a guess, made by putting other elements into another crystal's structure, with its cell estimated from like compounds, by learned potentials and a fit to DFT's volumes"}, "values": {"neel_temperature_K": null}, "ground_state": {"method": "r²SCAN+U", "program": "dft", "energy_above_hull_meV_per_atom": 0, "magnetic_order": "antiferromagnetic", "kind_of_order_is_decided_in_this_method": false}, "notes_on_the_results": {"notes": ["The fit is too poor for any of the figures below to be given as a value. Such a misfit comes from couplings of more than two spins, from orbitals that are filled differently in different orders, or from longer couplings than could be fitted.", "They are fitted to E = −Σ J e·e over pairs of unit vectors, so a positive J favours parallel spins. There are 4 couplings, out to 8.0 Å, which take in those of longer bonds. Of the couplings, 2 are too small to tell from none, and taken as none. The fit misses the energies by 0.03 meV per spin, where those energies span 0.29 meV per spin. The spins are V 1.0 μB, by the orders' net moments.", "The chief couplings in meV, each with the first atom's number of such neighbours and how their spins lie: V–V −0.03 (2 at 6.04 Å, opposed), −0.02 (8 at 8.04 Å, parallel).", "All of one atom's couplings add up to: V −0.13 meV. In such a sum each counts as positive where it favours this order. In the model, parallel spins lie 0.06 meV per spin above this order, with the structure held.", "Cooled in UppASD, the model ends in another collinear order, 0.20 meV per spin below this order. In that state the V–V pairs at 8.04 Å that are parallel in this order have a mean cosine of −1.00.", "In a classical Monte Carlo (UppASD) the cooled state orders at 0.84 K, against 1.0 K in mean field. That state isn't the collinear order that was calculated. The Curie–Weiss temperature is −1.0 K for these classical spins.", "The remaining notes are on the crystal's structure and ground state.", "The magnetic order is undecided, since the lowest states are too close to rank with confidence.", "The gap depends on the order: in r²SCAN+U and on the same k-points, another state, with a net moment of 1.0 μB per formula unit, has a gap that is 0.20 eV narrower."]}, "run_times": {"this_property": ["r²SCAN+U single point, 6 runs (spin-polarised): from 57 s (18 atoms, 3×3×3 k-mesh) to 5.4 min (36 atoms, 18 k-points) on 4 vCPUs (Intel Xeon), summing to 15 min.", "r²SCAN+U single point, 5 runs (36 atoms, spin-polarised): from 24 s to 65 s (both of those: 16 k-points) on 16 vCPUs, summing to 3.6 min.", "UppASD, classical Heisenberg Monte Carlo temperature scan with the model's ground state (2 spins and 10 couplings per cell, supercells of some thousands of spins): 19 s on 16 vCPUs (Intel Xeon).", "Together these used 2.0 vCPU-hours."]}}